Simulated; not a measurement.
{"formula": "KNaNp2Br8", "space_group": "P-1", "property": "band gap", "method": {"name": "HSE06, without phonons or spin–orbit coupling", "program": "dft", "known_error": "We have no test on such magnets, and in our tests on four magnetic dioxides of actinides HSE06 missed the measured gap by 0.3 eV on average."}, "notes": ["Spin–orbit coupling, which is left out, splits a partly filled f shell, and may change this gap markedly.", "The remaining notes are on the crystal's structure and ground state.", "A partly filled 5f shell has several states in r²SCAN, and a calculation can end in one that is up to 0.1 eV per atom above the lowest, with another gap and another ranking of the magnetic orders.", "The ground state's moments on neptunium are the spins alone, without the orbital moments that spin–orbit coupling brings. The real moments on neptunium, and their order, may be quite different, or they may vanish.", "r²SCAN puts the filled 5f levels of neptunium too high and the empty ones too low, so the real gap may be much wider than r²SCAN's, as it was by 1.5 to 2 eV in our tests of three dioxides.", "r²SCAN+rVV10 can choose the wrong magnetic order, or give one to a crystal that really has none."], "caution": "The crystal's structure or ground state is in some doubt; see the notes after the results.", "values": {"band_gap_eV": 3.19, "gap_type": "direct", "valence_top_at": "Γ", "conduction_bottom_at": "Γ", "least_direct_gap_eV": 3.19, "band_gap_with_spin_orbit_eV": null}, "structure": {"cell": {"a": 6.728, "b": 7.086, "c": 8.892, "alpha": 90.55, "beta": 91.23, "gamma": 92.41}, "sites": [["K", "1a", 0, 0, 0], ["Na", "1b", 0, 0, 0.5], ["Np", "2i", 0.4999, 0.5, 0.2552], ["Br", "2i", 0.2573, 0.1638, 0.2748], ["Br", "2i", 0.2622, 0.1593, 0.7363], ["Br", "2i", 0.2584, 0.6475, 0.4976], ["Br", "2i", 0.2645, 0.6315, 0.9971]], "relaxed_in": "r²SCAN+rVV10", "starting_structure": "a calculated one from the Alexandria database"}, "ground_state": {"method": "r²SCAN+rVV10", "program": "dft", "energy_above_hull_meV_per_atom": 88, "band_gap_eV": 1.71, "band_gap_with_spin_orbit_eV": 1.6, "magnetic_order": "ferromagnetic", "kind_of_order_is_decided_in_this_method": false}, "notes_on_the_results": {"notes": ["Both edges belong to the majority spin.", "HSE06 with spin–orbit coupling isn't set up here for magnets. The change that the coupling makes in r²SCAN+rVV10 would leave a gap of 3.08 eV, but what it does to this partly filled shell there needn't hold in HSE06.", "The remaining notes are on the crystal's structure and ground state.", "The magnetic order is undecided, since the lowest states are too close to rank with confidence.", "The gap depends on the order: in r²SCAN+rVV10 and on the same k-points, another state, with opposed spins and no net moment, has a gap that is 0.06 eV wider."]}, "run_times": {"this_property": ["HSE06 single point with band energies, 2 runs (12 atoms, 3×3×3 k-mesh, bands at 8 k-points, spin-polarised): 7.4 to 8.2 min each on 32 vCPUs (Intel Xeon).", "PBEsol+U single point, 2 runs (12 atoms, 8 k-points, spin-polarised): 16 s to 3.2 min each on 4 vCPUs (Intel Xeon).", "PBEsol+U search for the lowest filling of the orbitals (12 atoms, 8 k-points, spin-polarised, light settings): 4.2 min on 4 vCPUs (Intel Xeon).", "Together these used 8.8 vCPU-hours."]}}